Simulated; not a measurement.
{"compound": "Ru(C5Me5)(CO)2Cl", "formula": "C12H15ClO2Ru", "g_per_mol": 327.8, "ligands_with_charges_guessed_from_their_bond_lengths": {"C5Me5": "Cc1c(C)c(C)[c-](C)c1C, bound by 5 C", "CO": "[C-]#[O+], bound by 1 C", "Cl": "[Cl-], bound by 1 Cl"}, "crystal": "The start is a measured structure (at 150 K, Fuller et al., 2012, doi:10.1039/c1ce05439b; COD 7206908). Some of its sites were disordered, and only one of each was kept. As it's used here, it's in P-1 and is made of molecules, with 2 C12H15ClO2Ru in a primitive cell.", "method": "Plane-wave PAW DFT in VASP 6.6.1, at 520 eV, without spin–orbit coupling. rev-vdW-DF2 relaxed the crystal, with its cell and in its starting symmetry unless a mode at Γ proved clearly unstable, and the free molecule. r²SCAN-D4, r²SCAN+rVV10 and, in all but the dearest crystals, PBE0-D4 are single points on those structures. The compound is taken to stay this crystal and to evaporate whole: melting, other crystal forms, the loss of a ligand and decomposition weren't calculated, so a value doesn't show that it can be sublimed. Each molecule is in a cube that keeps it over 9 Å from its images, with a dipole correction. The crystal's k-mesh is 3×2×2 for its energies, in a primitive cell of 6.7×7.8×12.7 Å. PBE0's exact exchange is cut off at 7 Å in both phases. No larger or smaller molecule was tried in the vapour. Every method shares rev-vdW-DF2's harmonic vibrations. The crystal has no thermal expansion or disorder, which overstates the entropy of sublimation and the pressure. The gas is ideal, with one conformer and any mirror image. Above its melting point the real pressure is the liquid's, which is lower. The vibrations come from finite differences, of 0.007 Å in the gas and 0.007 Å in the crystal, in a cell of 186 atoms at one k-point, with Phonopy and no dipole–dipole correction. Imaginary modes count as real, and none as under 8 cm⁻¹. By our own approximation, each group that can turn has a weak further spring, so that its entropy tends to a free rotor's and doesn't grow without limit.", "known_errors": ["In a check against measurements, rev-vdW-DF2 met our marks for enthalpies and temperatures, but missed our mark for changes between like compounds. They're mostly halides, carbonyls, cyclopentadienyls and β-diketonates, with no amide or alkoxide. Some vibrations, single points and gases' shapes were redone after its first scores.", "On 69 measured crystals the enthalpy's mean error was 13% in rev-vdW-DF2, 13% in r²SCAN-D4, 19% in r²SCAN+rVV10 and 11% in PBE0-D4, with biases of +8%, +3%, +17% and +3%. Part of that is the measurements', as two of one compound differ by 13% on average, in the 39 that have several. In rev-vdW-DF2 the change between 92 like pairs was off by 14 kJ/mol (81% of its mean size), with the right sign in 40 of the 53 changes of 10 kJ/mol or more.", "On 29, the kelvins at which a measured pressure is reached were off by 8%, 12%, 8% and 12%, in that order of methods, and the pressures by a mean 1.0, 1.6, 1.0 and 1.7 powers of ten. For the 16 metal-organics, hypothetical packings included, log10 of the calculated pressure over the measured one averaged +1.2, +1.9, +0.1 and +2.4, and 9 M(acac)3's entropies of sublimation were 12 to 20% too high, which r²SCAN+rVV10's high enthalpies offset.", "Hypothetical packings were off by 24% in 25 enthalpies and 15% in 6 temperatures, in rev-vdW-DF2. The worst temperature, ZrBr4's, was off by -44%.", "A second DFT program, our DFT code, repeated 44 early crystals' static energies on the same structures. It differed by a mean 1.5% in r²SCAN+rVV10, but was always lower in rev-vdW-DF2: by 4 to 7% for compounds with carbon, and by up to 18% for halides.", "In small crystals, 680 eV (six tested) or finer grids (five) moved the static energies by 0.6% at most. Another 3 Å on the least vacuum and the mesh's least repeat (eleven) moved them by up to 0.3%, or 2% in SbI3. A larger cell for the vibrations moved six crystals' entropies by up to 1.6%, and their lowest optical modes by up to 7%, but in 39 whose first cell had forces of over 0.04 eV/Å it moved the entropy by up to 6%, and in 17 of those a low mode by 10 to 58%. ", "For a random 30 early molecules of over 35 atoms, a longer search of the gas's shapes, from another seed, gained at most 0.6 kJ/mol (0.3% of the static energy). "], "spin": {"net_unpaired_electrons": "0", "about": "No other spin of the crystal's own molecule was calculated."}, "sublimation": [{"change": "Ru(C5Me5)(CO)2Cl, crystal → Ru(C5Me5)(CO)2Cl, gas", "static_energy_kJ_per_mol": {"rev-vdW-DF2": 117.0, "r²SCAN-D4": 106.9, "r²SCAN+rVV10": 122.9, "PBE0-D4": 101.2, "range": "21.7 kJ/mol, 19% of their mean size"}, "enthalpy_at_298_K_kJ_per_mol": {"rev-vdW-DF2": 111.9, "r²SCAN-D4": 101.8, "r²SCAN+rVV10": 117.8, "PBE0-D4": 96.1, "range": "21.7 kJ/mol, 20% of their mean size"}, "entropy_at_298_K_and_1_bar_J_per_mol_K": 221, "zero_point_change_kJ_per_mol": -3.6}], "vapour_pressure_over_the_crystal": {"°C": [25, 75, 125, 175], "log10_Pa": {"r²SCAN-D4": [-1.3, 1.2, 4.6], "r²SCAN+rVV10": [-4.1, -1.2, 1.0, 2.7], "PBE0-D4": [2.1, 3.9, 5.3]}, "K_at_which_it_is_133_Pa_(1_Torr)": {"rev-vdW-DF2": 407, "r²SCAN-D4": 370, "r²SCAN+rVV10": 429, "PBE0-D4": 349, "range": "80 K, 21% of their mean size"}}, "parts_of_the_first_static_energy_kJ_per_mol": {"parting_the_rigid_molecules_in_rev-vdW-DF2": 120.5, "their_relaxing_in_the_gas_in_rev-vdW-DF2": -3.5, "the_D4_term_of_r²SCAN-D4": 56.7, "the_D4_term_of_PBE0-D4": 94.5}, "in_rev-vdW-DF2": {"mean_bonds_Å": {"measured": {"Ru–Cl": 2.441, "Ru–C": 2.138}, "relaxed_crystal": {"Ru–Cl": 2.437, "Ru–C": 2.152}, "gas": {"Ru–Cl": 2.406, "Ru–C": 2.151}}, "crystal": {"density_g_per_cm3": 1.722, "short_contacts_between_molecules_Å": {"O···H": 2.4, "H···H": 2.24, "C···C": 3.38, "Ru···C": 4.37}, "lowest_optical_modes_at_Γ_cm-1": "31 31 39 47 50 52 57 65 65 72 73 85", "space_group": "P-1", "hall_symbol": "-P 1", "cell_Å_and_degrees": [6.743, 7.767, 12.699, 84.041, 86.362, 72.994], "fractional_sites": "Ru 0.4906 0.1830 0.2440; Cl 0.8005 0.9343 0.2852; O 0.5833 0.4430 0.3827; O 0.6770 0.3435 0.0480; C 0.5579 0.3388 0.3288; C 0.6123 0.2781 0.1247; C 0.1026 0.3327 0.4201; C 0.0384 0.4822 0.1775; C 0.3209 0.9024 0.4271; C 0.2110 0.1508 0.0362; C 0.3972 0.7938 0.1952; C 0.1763 0.2237 0.3276; C 0.1534 0.2937 0.2173; C 0.2754 0.0340 0.3315; C 0.2283 0.1412 0.1536; C 0.3072 0.9832 0.2231; H 0.1176 0.4703 0.4036; H 0.1871 0.2690 0.4920; H 0.9367 0.3461 0.4371; H 0.1040 0.5242 0.1010; H 0.0381 0.5809 0.2337; H 0.8744 0.4919 0.1662; H 0.3053 0.9695 0.5006; H 0.4776 0.8073 0.4207; H 0.2091 0.8219 0.4333; H 0.3253 0.0379 0.0008; H 0.2302 0.2780 0.9965; H 0.0554 0.1449 0.0176; H 0.2929 0.7128 0.2262; H 0.5490 0.7324 0.2314; H 0.4161 0.7857 0.1093"}, "gas": {"Ru(C5Me5)(CO)2Cl": {"search": "The learned potential OrbMol-v2 relaxed 32 shaken starts, with any groups turned, and no other isomer tried. DFT relaxed the shape that it has in the crystal's start, and the potential's lowest. They ended within 0.3 kJ/mol. One ring was then turned halfway to its next atom and it was relaxed again, which lowered it by 0.4 kJ/mol.", "ligand_atoms_at_bonding_distance": "Ru has 7 C and 1 Cl", "dipole_D": 7.49, "symmetry_within_0.3_Å": {"symmetry_number": 1}, "lowest_modes_cm-1": "17 65 74 85 97 121 124 132 145 147 154 158", "structure_Å": "Ru -0.274 0.185 -0.288; Cl -2.522 0.130 0.569; O -1.042 -0.801 -3.051; O -0.436 3.096 -1.119; C -0.796 -0.394 -1.988; C -0.423 1.971 -0.816; C 2.166 1.893 1.293; C -0.050 0.342 3.062; C 2.967 -0.015 -1.135; C -0.547 -2.472 1.768; C 1.333 -2.737 -0.844; C 1.553 0.560 0.998; C 0.587 -0.124 1.795; C 1.893 -0.285 -0.128; C 0.356 -1.432 1.193; C 1.176 -1.535 0.033; H 3.095 1.757 1.873; H 1.492 2.530 1.881; H 2.427 2.433 0.373; H -1.141 0.202 3.020; H 0.149 1.405 3.250; H 0.336 -0.233 3.921; H 3.946 -0.366 -0.763; H 3.058 1.059 -1.349; H 2.768 -0.529 -2.085; H -0.672 -3.324 1.088; H -1.543 -2.048 1.971; H -0.136 -2.852 2.719; H 2.180 -3.351 -0.492; H 1.538 -2.457 -1.886; H 0.435 -3.369 -0.834"}}}, "run_times": ["r²SCAN single point on a molecule, to choose its spin, in VASP (31 atoms): 57 s on 16 vCPUs (AMD EPYC).", "rev-vdW-DF2 relaxation of a crystal and its cell in VASP (62 atoms): 1,176 s on 16 vCPUs (AMD EPYC).", "rev-vdW-DF2 force constants of a crystal by finite differences in VASP, 4 runs (186 atoms): 4,803 to 5,831 s each on 16 vCPUs (AMD EPYC, Intel Xeon).", "phonons and free energies from the force constants, in Phonopy (62 atoms): 3 s on 4 vCPUs (AMD EPYC).", "single points on a crystal, up to r²SCAN+rVV10, in VASP (62 atoms): 301 s on 16 vCPUs (Intel Xeon).", "single points on a crystal, up to PBE0, in VASP (62 atoms): 2,783 s on 16 vCPUs (AMD EPYC).", "rev-vdW-DF2 single point on a molecule in its crystal's shape, in VASP (31 atoms): 100 s on 16 vCPUs (AMD EPYC).", "a search of a molecule's shapes, with the learned potential OrbMol-v2 (31 atoms): 116 s on 8 vCPUs (AMD EPYC).", "rev-vdW-DF2 relaxation of a molecule in VASP, 3 runs (31 atoms): 1,272 to 1,659 s each on 16 vCPUs (AMD EPYC).", "rev-vdW-DF2 force constants of a molecule by finite differences in VASP, 4 runs (31 atoms): 1,644 to 2,205 s each on 16 vCPUs (AMD EPYC, Intel Xeon).", "single points on a molecule, up to r²SCAN+rVV10, in VASP (31 atoms): 273 s on 16 vCPUs (AMD EPYC).", "single points on a molecule, up to PBE0, in VASP (31 atoms): 182 s on 16 vCPUs (AMD EPYC)."]}